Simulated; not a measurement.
{"material": "amorphous AlN", "defect": "H in place of N", "method": "These results are calculated by density functional theory, in the hybrid HSE06 unless a key names another functional. The film is modelled by 6 periodic cells, with no surface, which were chosen from 12 for a low energy and a wide gap. First the learned potential PET-MAD-S 1.6 quenched them from the melt at about 100 K/ps, with springs to keep hot anions from pairing. r²SCAN then aged each by keeping whichever of over 100 local disturbances lowered it, and r²SCAN+rVV10 relaxed it to zero stress. Plain r²SCAN then relaxed its atoms once more. Each site is a random N atom of a cell. The film only relaxes about the defect, and isn't melted or annealed with it, so an impurity that was there during growth may be bonded otherwise. Our plane-wave PAW DFT code relaxed each charge at fixed volume and spin, first in r²SCAN (500 eV) from distorted starts and from the neighbouring charges' structures, and then in HSE06 (450 eV) from the best of those, at the k-point (¼, ¼, ¼), with Γ too for the band edges. Spin–orbit coupling and zero-point motion are left out. Charged cells have Kumagai and Oba's correction, and vertical levels that of Gake et al., both in our own code, with the film's dielectric constants from perturbation theory in r²SCAN, at Γ in one to three of its cells. A carrier that is trapped away from the defect gets a point charge of its own, even in a neutral cell. With a distant carrier the correction is rough, and can be off by more than the error stated below.", "known_error": "In our tests, mostly on vacancies, H and main-group guests in oxides and nitrides, a site's thermodynamic level in HSE06 moved by 0.05 eV in VASP at the same structures (root mean square), by 0.2 in a cell four times as large, and by 0.2 with 60% more starts, which moved a mean of six sites by 0.1. Most hardly moved, and a few by 1 eV or more. Those starts moved HSE06's vertical levels by 0.4 eV, and formation energies in both HSE06 and r²SCAN by 0.2, apart from two sites in Si₃N₄. Where we compared them, HSE06's gaps of such cells lay from about 1.5 eV under measured ones (SiO₂ and AlN) to about 1 over (Nb₂O₅), so whether a level near an edge is in a real film's gap isn't settled.", "check_against_measurements": "We found no measured level of an identified defect in an amorphous nitride. In HSE06, eleven vertical levels in amorphous oxides were 0.9 eV from measured absorption, photoemission and detrapping energies (root mean square), which misses our bar of 0.6, though an absorption also has the attraction that these leave out. The error in a change was 1.2 eV, against 2.1 for predicting none. HSE06's thermodynamic levels in two silicate glasses failed against redox potentials in melts: under 80% of pairs were in order, and changes were worse than predicting none. A melt compensates each charge and these cells don't, and the errors follow the defect's charge, by about 1 eV for each unit.", "definitions": "A level is the Fermi level at which two relaxed charges are equal in energy, whatever barrier lies between them. A vertical level keeps the atoms of its first charge, and has no attraction between electron and hole. Each method's edges are its own highest filled and lowest empty levels of the same cell with nothing added. They can be tail states, and they and the film's own traps can lie on the miscoordinated atoms that a fast quench leaves. U is the level at which a charge gains an electron less that at which it loses one. It is given only at sites where every carrier is on or beside the defect, so its mean needn't be the difference of the mean levels. A carrier counts as spread if under about half of it lies in a sphere of 15 atoms' volume. So small a cell can't hold a shallow, hydrogen-like state. A state with no unpaired electron is spin-restricted. Each method has its own state of each charge, which is the lowest that it found, except that one with a spread carrier has to be 0.7 eV lower to count, and one with a carrier trapped elsewhere 0.5 eV. Charges that weren't tried can be lower, as the film itself can trap further carriers. A bond is any contact within 0.45 Å of the covalent radii's sum that no third atom bridges at over 80°. But two cations, or two anions, that have two N or O neighbours in common count as bonded only if they share a filled orbital near the gap. Formation energies have the Fermi level at the method's own valence edge, and exchange atoms with H₂ molecules and N₂ molecules. They leave out what the glass itself gained, where undoing the defect shows a gain. An atom's spin or share is that in its Voronoi cell. Where a state lists contacts between the film's cations, two that have an N or O neighbour in common appear only if they share a filled orbital near the gap. A real bond can be missing from that list.", "charges_tried": ["+2", "+1", "0", "−1"], "site": "2 of 6", "place_angstrom": [1.57, 7.81, 3.53], "bonds_of_the_N_that_was_there_in_r2scan": "Al at 1.89, Al at 1.92, Al at 1.92, Al at 1.99 Å", "the_host_cells_atoms_by_number_of_bonds_in_r2scan": {"Al": {"4": 53, "5": 1}, "N": {"3": 3, "4": 47, "5": 4}}, "structure_before_relaxing_made_from_the_r2scan_host": {"lattice_angstrom": [[10.742, 0.172, 0.075], [0.171, 10.471, 0.019], [0.075, 0.019, 10.5]], "positions_angstrom": {"Al1": [9.69, 9.72, 7.01], "Al2": [7.96, 9.55, 8.85], "Al3": [1.44, 8.72, 1.85], "Al4": [10.16, 3.33, 4.6], "Al5": [1.28, 1.57, 2.38], "Al6": [2.78, 4.2, 3.59], "Al7": [6.83, 9.28, 5.99], "Al8": [10.4, 0.65, 5.07], "Al9": [3.72, 4.51, 6.25], "Al10": [6.94, 7.58, 0.32], "Al11": [4.84, 2.05, 5.24], "Al12": [8.0, 5.12, 9.97], "Al13": [9.15, 7.67, 5.15], "Al14": [3.3, 7.26, 6.69], "Al15": [6.4, 3.87, 7.47], "Al16": [8.23, 5.8, 2.76], "Al17": [6.17, 9.57, 2.76], "Al18": [10.28, 2.61, 10.4], "Al19": [5.05, 0.64, 0.09], "Al20": [1.23, 2.84, 7.43], "Al21": [0.98, 8.17, 5.29], "Al22": [10.29, 7.04, 7.98], "Al23": [7.89, 0.33, 0.85], "Al24": [9.66, 4.16, 7.92], "Al25": [7.35, 6.65, 7.87], "Al26": [6.03, 6.6, 5.17], "Al27": [0.75, 3.98, 2.06], "Al28": [9.0, 8.18, 1.91], "Al29": [2.38, 1.64, 5.2], "Al30": [8.74, 3.0, 1.98], "Al31": [2.7, 0.1, 10.37], "Al32": [10.61, 9.78, 9.91], "Al33": [7.98, 2.14, 9.49], "Al34": [5.94, 2.25, 2.35], "Al35": [1.61, 10.34, 7.5], "Al36": [5.25, 5.43, 2.08], "Al37": [3.67, 3.27, 0.72], "Al38": [10.5, 6.81, 0.25], "Al39": [5.08, 8.67, 8.66], "Al40": [6.81, 4.18, 4.36], "Al41": [0.39, 6.34, 3.15], "Al42": [6.09, 0.75, 7.74], "Al43": [3.8, 10.45, 2.84], "Al44": [4.26, 8.19, 0.99], "Al45": [1.86, 4.78, 9.13], "Al46": [0.87, 5.23, 5.67], "Al47": [8.82, 1.64, 6.78], "Al48": [7.56, 1.15, 4.05], "Al49": [3.49, 7.35, 3.75], "Al50": [4.03, 9.53, 5.79], "Al51": [2.53, 5.95, 1.22], "Al52": [3.65, 2.29, 8.17], "Al53": [4.74, 5.85, 9.6], "Al54": [2.29, 7.85, 9.4], "N55": [0.79, 4.61, 3.87], "N56": [3.53, 5.72, 2.81], "N57": [0.39, 3.41, 9.02], "N58": [9.34, 7.14, 3.39], "N59": [7.48, 7.48, 6.11], "N60": [5.32, 9.75, 7.14], "N61": [4.55, 7.74, 5.32], "N62": [0.93, 6.51, 9.1], "N63": [2.83, 3.93, 7.79], "N64": [2.39, 3.09, 2.1], "N65": [3.68, 1.76, 9.99], "N66": [10.7, 3.88, 6.39], "N67": [8.13, 2.98, 7.82], "N68": [7.93, 10.48, 7.16], "N69": [1.64, 9.71, 9.27], "N70": [3.88, 7.24, 8.48], "N71": [10.51, 8.65, 0.97], "N72": [5.34, 3.69, 1.46], "N73": [2.52, 7.71, 0.72], "N74": [2.37, 1.4, 7.1], "N75": [3.26, 4.91, 10.36], "N76": [5.11, 0.66, 1.93], "N77": [10.51, 0.79, 7.04], "N78": [9.68, 8.77, 8.57], "N79": [5.3, 2.29, 7.2], "N80": [2.29, 8.91, 6.43], "N81": [6.5, 5.85, 3.45], "N82": [7.02, 9.94, 4.32], "N83": [5.84, 4.86, 5.97], "N84": [10.11, 9.33, 5.25], "N85": [6.37, 5.2, 8.84], "N86": [0.86, 1.57, 4.19], "N87": [4.47, 8.69, 2.73], "N88": [8.46, 3.47, 0.13], "N89": [6.22, 2.47, 4.19], "N90": [2.58, 5.88, 5.79], "N91": [8.96, 5.8, 8.41], "N92": [6.87, 8.1, 9.02], "N93": [9.37, 0.86, 10.11], "N94": [3.4, 3.2, 4.99], "N95": [10.62, 6.93, 6.13], "N96": [10.56, 2.64, 1.69], "N97": [3.75, 0.51, 4.64], "N98": [8.46, 6.46, 0.81], "N99": [8.97, 1.82, 4.99], "N100": [5.36, 6.72, 0.66], "N101": [0.66, 5.66, 1.41], "N102": [6.74, 0.72, 9.64], "N103": [7.73, 1.5, 2.19], "N104": [7.48, 9.09, 1.38], "N105": [2.2, 10.48, 1.74], "N106": [8.65, 4.13, 3.47], "N107": [4.48, 9.54, 10.19], "H108": [1.57, 7.81, 3.53]}}, "gap_in_hse06_ev": 3.49, "gap_in_r2scan_ev": 2.74, "levels": [{"charges": "+2/+1", "above_valence_edge_in_hse06_ev": 2.16, "below_conduction_edge_in_hse06_ev": 1.33, "above_valence_edge_in_r2scan_ev": 1.52, "notes_on_hse06": ["Here a carrier lies mainly on the film's atoms beyond the defect's first neighbours at charge +1, in a trap that the film has anyway or that the defect made."]}, {"charges": "+1/0", "above_valence_edge_in_hse06_ev": 1.73, "below_conduction_edge_in_hse06_ev": 1.76, "above_valence_edge_in_r2scan_ev": 1.62, "notes_on_hse06": ["Here a carrier lies mainly on the film's atoms beyond the defect's first neighbours at charge +1 and 0, in a trap that the film has anyway or that the defect made."]}, {"charges": "0/−1", "above_valence_edge_in_hse06_ev": 2.83, "below_conduction_edge_in_hse06_ev": 0.66, "above_valence_edge_in_r2scan_ev": 1.81, "notes_on_hse06": ["Here a carrier lies mainly on the film's atoms beyond the defect's first neighbours at charge 0 and −1, in a trap that the film has anyway or that the defect made."]}, {"charges": "+2/0", "above_valence_edge_in_hse06_ev": 1.94, "below_conduction_edge_in_hse06_ev": 1.54, "above_valence_edge_in_r2scan_ev": 1.57, "notes_on_hse06": ["Here a carrier lies mainly on the film's atoms beyond the defect's first neighbours at charge 0, in a trap that the film has anyway or that the defect made."]}], "states_in_hse06": [{"charge": "+2", "unpaired_electrons": 0, "lowest_of_the_charges_tried_at_fermi_levels": "below 1.94 eV", "formation_energy_in_hse06_ev": -1.05, "formation_energy_in_r2scan_ev": 0.26, "correction_included_in_hse06_ev": 0.48, "bonds_of_the_added_H": "Al at 1.74, Al at 1.93 Å", "unpaired_electrons_tried_in_either_method": [0], "starts": {"HSE06": 1, "r²SCAN": 10}, "largest_force_ev_per_angstrom": 0.037, "relaxed_positions_of_atoms_that_moved_over_0.15_angstrom": {"Al1": [9.71, 9.38, 7.12], "Al6": [2.89, 4.13, 3.43], "Al8": [10.38, 0.61, 4.8], "Al10": [7.07, 7.56, 0.41], "Al13": [8.94, 7.35, 5.24], "Al14": [3.42, 7.32, 6.8], "Al21": [1.34, 7.73, 5.49], "Al22": [10.22, 7.07, 8.16], "Al28": [9.17, 8.68, 2.43], "Al38": [10.38, 6.88, 0.42], "Al46": [1.33, 4.65, 5.58], "Al47": [8.86, 1.42, 6.72], "N59": [7.36, 7.36, 6.15], "N67": [8.16, 2.85, 7.73], "N68": [7.98, 10.32, 7.16], "N71": [10.53, 8.7, 1.16], "N77": [10.51, 0.34, 6.67], "N78": [9.61, 8.74, 8.84], "N84": [12.33, 7.97, 3.7], "N90": [2.37, 6.06, 5.97], "N94": [3.22, 3.33, 5.06], "N95": [10.34, 7.76, 6.32], "H108": [-0.7, 9.69, 3.62]}}, {"charge": "+1", "unpaired_electrons": 1, "carriers": "some trapped elsewhere in the film", "formation_energy_in_hse06_ev": 1.11, "formation_energy_in_r2scan_ev": 1.78, "correction_included_in_hse06_ev": 0.17, "bonds_of_the_added_H": "Al at 1.77, Al at 1.89 Å", "shortest_new_or_shortened_unbridged_contacts_between_the_films_cations": ["Al1–Al13 at 2.65 Å"], "atoms_with_most_spin": [{"atom": "Al1", "spin": 0.32, "from_the_added_atom_angstrom": 3.5, "bonds": "N at 1.79, N at 1.84, N at 1.92, Al at 2.65 Å"}, {"atom": "Al13", "spin": 0.23, "from_the_added_atom_angstrom": 3.2, "bonds": "N at 1.84, N at 1.87, N at 1.87, Al at 2.65 Å"}, {"atom": "N95", "spin": 0.1, "from_the_added_atom_angstrom": 4.0, "bonds": "Al at 1.87, Al at 1.91, Al at 1.94, Al at 1.98 Å"}], "other_minima": [{"uncorrected_energy_over_this_in_hse06_ev": 0.74, "unpaired_electrons": 1}], "unpaired_electrons_tried_in_either_method": [1], "starts": {"HSE06": 4, "r²SCAN": 22}, "largest_force_ev_per_angstrom": 0.009, "relaxed_positions_of_atoms_that_moved_over_0.15_angstrom": {"Al1": [9.57, 9.44, 6.96], "Al8": [10.38, 0.62, 4.77], "Al10": [7.08, 7.56, 0.41], "Al13": [9.04, 7.45, 5.27], "Al14": [3.48, 7.28, 6.8], "Al21": [1.43, 7.7, 5.45], "Al28": [9.19, 8.71, 2.39], "Al38": [10.38, 6.85, 0.4], "Al47": [8.86, 1.48, 6.71], "N77": [10.51, 0.33, 6.63], "N80": [2.41, 8.86, 6.49], "N84": [12.35, 8.0, 3.67], "N90": [2.47, 6.02, 5.91], "H108": [-0.7, 9.78, 3.46]}}, {"charge": "0", "unpaired_electrons": 0, "carriers": "some trapped elsewhere in the film", "lowest_of_the_charges_tried_at_fermi_levels": "above 1.94 eV and below 2.83 eV", "formation_energy_in_hse06_ev": 2.84, "formation_energy_in_r2scan_ev": 3.4, "bonds_of_the_added_H": "Al at 1.79, Al at 1.87 Å", "shortest_new_or_shortened_unbridged_contacts_between_the_films_cations": ["Al1–Al13 at 2.53 Å"], "trapped_pairs": [{"what": "a pair of electrons", "mainly_on": [{"atom": "Al1", "share": 0.23, "from_the_added_atom_angstrom": 3.6, "bonds": "N at 1.81, N at 1.87, N at 1.96, Al at 2.53 Å"}, {"atom": "Al13", "share": 0.17, "from_the_added_atom_angstrom": 3.2, "bonds": "N at 1.87, N at 1.90, N at 1.93, Al at 2.53 Å"}]}], "other_minima": [{"uncorrected_energy_over_this_in_hse06_ev": 0.48, "unpaired_electrons": 0}], "unpaired_electrons_tried_in_either_method": [0, 2], "starts": {"HSE06": 2, "r²SCAN": 34}, "largest_force_ev_per_angstrom": 0.029, "relaxed_positions_of_atoms_that_moved_over_0.15_angstrom": {"Al1": [9.62, 9.52, 6.88], "Al8": [10.36, 0.55, 4.84], "Al10": [7.09, 7.58, 0.41], "Al13": [9.13, 7.62, 5.29], "Al14": [3.46, 7.27, 6.78], "Al21": [1.37, 7.71, 5.45], "Al28": [9.21, 8.74, 2.38], "Al38": [10.38, 6.85, 0.39], "N77": [10.52, 0.52, 6.77], "N84": [12.34, 7.98, 3.67], "N90": [2.5, 6.0, 5.88], "H108": [-0.79, 9.87, 3.3]}}, {"charge": "−1", "unpaired_electrons": 1, "carriers": "some trapped elsewhere in the film", "lowest_of_the_charges_tried_at_fermi_levels": "above 2.83 eV", "formation_energy_in_hse06_ev": 5.67, "formation_energy_in_r2scan_ev": 5.21, "correction_included_in_hse06_ev": 0.21, "bonds_of_the_added_H": "Al at 1.68 Å", "shortest_new_or_shortened_unbridged_contacts_between_the_films_cations": ["Al1–Al13 at 2.60 Å", "Al8–Al21 at 2.77 Å"], "atoms_with_most_spin": [{"atom": "Al8", "spin": 0.2, "from_the_added_atom_angstrom": 2.2, "bonds": "N at 1.85, N at 1.88, N at 2.00, Al at 2.77 Å"}, {"atom": "Al21", "spin": 0.15, "from_the_added_atom_angstrom": 3.4, "bonds": "N at 1.88, N at 1.88, N at 1.99, Al at 2.77 Å"}, {"atom": "Al1", "spin": 0.14, "from_the_added_atom_angstrom": 3.8, "bonds": "N at 1.83, N at 1.87, N at 1.95, Al at 2.60 Å"}, {"atom": "Al13", "spin": 0.13, "from_the_added_atom_angstrom": 3.4, "bonds": "N at 1.88, N at 1.90, N at 1.91, Al at 2.60 Å"}], "other_minima": [{"uncorrected_energy_over_this_in_hse06_ev": 0.42, "unpaired_electrons": 1}], "unpaired_electrons_tried_in_either_method": [1], "starts": {"HSE06": 4, "r²SCAN": 32}, "largest_force_ev_per_angstrom": 0.024, "relaxed_positions_of_atoms_that_moved_over_0.15_angstrom": {"Al1": [9.61, 9.57, 6.9], "Al8": [10.47, 0.52, 4.92], "Al13": [9.07, 7.61, 5.28], "Al28": [9.2, 8.75, 2.35], "Al38": [10.37, 6.85, 0.36], "N77": [10.48, 0.61, 6.92], "N84": [12.32, 8.0, 3.6], "H108": [-0.97, 9.94, 3.08]}}]}